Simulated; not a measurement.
{"series": "the passivants of one O vacancy (at O57, a vacancy of O) in a stack of orthorhombic Hf₀.₅Zr₀.₅O₂(100) on amorphous SiO₂, by the passivant", "what_changes": "the passivant", "about": "These values are gathered from the members' own records, and the series may have further members that aren't given here. A pair of members is compared in the methods that have both. The methods disagree on it if two put it in opposite orders, each by more than any stated margin, and it's otherwise too close to tell if one is within that margin. Signs are counted likewise. A percentage is null where the mean size is within the margin. Agreement between methods doesn't show that they're right.", "quantities": [{"quantity": "the binding energy against the free atoms or radicals, in eV, with the Fermi level at mid-gap in orthorhombic Hf₀.₅Zr₀.₅O₂", "methods_and_checks": ["Plane-wave PAW DFT, with waves that fade out about a cutoff of 510 eV and end at 561, the one k-point (¼, ¼, ¼) and 0.01 eV of Gaussian smearing. The meta-GGA r²SCAN and the screened hybrid HSE06 each relaxed all the atoms, at a fixed lattice. The learned potential PET-MAD proposed the forms. Each defect is in its lowest held charge, and a group such as OH is whole unless a note says otherwise. A layer's band edges are calculated apart, in the same functional on a k-mesh, and lined up by the potential at its inner atoms. They are the bulk material's, and lack a thin layer's confinement, though a monolayer's are those of the lone sheet. A crystal's have r²SCAN's shift from spin–orbit coupling, which nothing else has, and a glass's lie in the tails of its bands. Against 10 measured activation energies of H₂'s reaction with dangling bonds and of the H's loss, with zero-point terms, HSE06 was 0.35 eV off on average (16% of their size). That missed our marks, but beat predicting no change between like cases. The others' mean misses were: HISS 0.36 eV (17%), r²SCAN 0.39 eV (18%). At the Si and Ge of a channel, its barriers counted from H₂ in the gas were on average 0.33 eV too low (21%), and its energies to free an H atom 0.48 eV too high (18%). Some of the measured barriers count from H₂ dissolved in the oxide, which could move that first error by 0.1 eV (6%) either way. Those are all in Si, SiGe, SiC or SiO₂, and no other material's, passivant's or step's energy was checked. r²SCAN's anharmonic X–H stretches were on average 2.6% from 12 measured ones, some of them on free surfaces. That failed our check, as it did no better between like cases than predicting no change. Against 10 measured levels of dangling bonds at Si and SiC under SiO₂, HSE06 was 0.58 eV off on average (28% of the gap). That failed our check, as it did no better between like cases than predicting no change. On Si its +1/0 levels were on average 0.31 eV too low (28%), and its 0/−1 levels 0.13 eV too high (12%). On SiC those of a C adatom over a second-layer C, which may not be the measured centre, were 2.01 eV too high (62%). Against 46 measured levels of main-group defects in bulk crystals, placed in the middle of such stacks' channels, HSE06 gave a value for 43, and was 0.13 eV off on average (7% of the gap). That missed our marks, but beat predicting no change between like cases. Against 24 measured levels of transition metals placed likewise, HSE06 was 0.18 eV off on average (13% of the gap). That passed our check. Against 9 measured levels in insulators, which are less surely assigned, HSE06 gave a value for 7, and was 0.54 eV off on average (8% of the insulator's calculated gap), mostly too low. That missed our marks, but beat predicting no change between like cases. Against 36 measured valence offsets at insulators, HSE06 was 0.73 eV off on average (36% of their size), mostly too low. That missed our marks, but beat predicting no change between like cases. HSE06's isotropic hyperfine couplings were a median of 22% from 9 measured ones. That missed our marks, but beat predicting no change between like cases."], "members": [{"member": "2 H", "note": "At mid-gap HSE06 has the charge +2 when bare, and +2 with the passivant. In HSE06's charge +4 the passivant has left the vacancy's neighbours, and bonds only to O81 and O93. That charge's energies and levels are those of the open vacancy with the passivant beside it. In HSE06's charge +3 the passivant has left the vacancy's neighbours, and bonds only to O81 and O93. That charge's energies and levels are those of the open vacancy with the passivant beside it.", "HSE06": 4.87, "HISS": 4.96, "r²SCAN": 5.01}, {"member": "F", "note": "At mid-gap HSE06 has the charge +2 when bare, and +1 with the passivant.", "HSE06": 6.06, "HISS": 6.14, "r²SCAN": 6.63}, {"member": "H", "note": "At mid-gap HSE06 has the charge +2 when bare, and +1 with the passivant. In HSE06's charge +3 the passivant has left the vacancy's neighbours, and bonds only to O81. That charge's energies and levels are those of the open vacancy with the passivant beside it. In HSE06's charge +2 the passivant has left the vacancy's neighbours, and bonds only to O81. That charge's energies and levels are those of the open vacancy with the passivant beside it. With the passivant: In r²SCAN charge +3 lies 0.27 eV lower, by its relaxation alone, once the defect has moved to a site nearby, which isn't counted here.", "HSE06": 2.81, "HISS": 2.75, "r²SCAN": 3.16}], "agreement": {"margin": 0.05, "all methods": {"on_each_member's_sign": {"agree": 3, "disagree": 0}, "on_each_pair's_order": {"agree": 3, "disagree": 0}}, "HISS against HSE06": {"on_each_member's_sign": {"agree": 3, "disagree": 0}, "on_each_pair's_order": {"agree": 3, "disagree": 0}, "mean_difference": 0.0367, "mean_absolute_difference_as_percent_of_the_mean_size": 1.7, "mean_absolute_difference_in_changes_between_members_as_percent_of_their_mean_size": 4.6}, "r²SCAN against HSE06": {"on_each_member's_sign": {"agree": 3, "disagree": 0}, "on_each_pair's_order": {"agree": 3, "disagree": 0}, "mean_difference": 0.353, "mean_absolute_difference_as_percent_of_the_mean_size": 7.7, "mean_absolute_difference_in_changes_between_members_as_percent_of_their_mean_size": 13.2}}}, {"quantity": "the energy that passivation takes up, in eV, with atoms exchanged with their elements and the Fermi level at mid-gap in orthorhombic Hf₀.₅Zr₀.₅O₂", "methods_and_checks": ["Plane-wave PAW DFT, with waves that fade out about a cutoff of 510 eV and end at 561, the one k-point (¼, ¼, ¼) and 0.01 eV of Gaussian smearing. The meta-GGA r²SCAN and the screened hybrid HSE06 each relaxed all the atoms, at a fixed lattice. The learned potential PET-MAD proposed the forms. Each defect is in its lowest held charge, and a group such as OH is whole unless a note says otherwise. A layer's band edges are calculated apart, in the same functional on a k-mesh, and lined up by the potential at its inner atoms. They are the bulk material's, and lack a thin layer's confinement, though a monolayer's are those of the lone sheet. A crystal's have r²SCAN's shift from spin–orbit coupling, which nothing else has, and a glass's lie in the tails of its bands. Against 10 measured activation energies of H₂'s reaction with dangling bonds and of the H's loss, with zero-point terms, HSE06 was 0.35 eV off on average (16% of their size). That missed our marks, but beat predicting no change between like cases. The others' mean misses were: HISS 0.36 eV (17%), r²SCAN 0.39 eV (18%). At the Si and Ge of a channel, its barriers counted from H₂ in the gas were on average 0.33 eV too low (21%), and its energies to free an H atom 0.48 eV too high (18%). Some of the measured barriers count from H₂ dissolved in the oxide, which could move that first error by 0.1 eV (6%) either way. Those are all in Si, SiGe, SiC or SiO₂, and no other material's, passivant's or step's energy was checked. r²SCAN's anharmonic X–H stretches were on average 2.6% from 12 measured ones, some of them on free surfaces. That failed our check, as it did no better between like cases than predicting no change. Against 10 measured levels of dangling bonds at Si and SiC under SiO₂, HSE06 was 0.58 eV off on average (28% of the gap). That failed our check, as it did no better between like cases than predicting no change. On Si its +1/0 levels were on average 0.31 eV too low (28%), and its 0/−1 levels 0.13 eV too high (12%). On SiC those of a C adatom over a second-layer C, which may not be the measured centre, were 2.01 eV too high (62%). Against 46 measured levels of main-group defects in bulk crystals, placed in the middle of such stacks' channels, HSE06 gave a value for 43, and was 0.13 eV off on average (7% of the gap). That missed our marks, but beat predicting no change between like cases. Against 24 measured levels of transition metals placed likewise, HSE06 was 0.18 eV off on average (13% of the gap). That passed our check. Against 9 measured levels in insulators, which are less surely assigned, HSE06 gave a value for 7, and was 0.54 eV off on average (8% of the insulator's calculated gap), mostly too low. That missed our marks, but beat predicting no change between like cases. Against 36 measured valence offsets at insulators, HSE06 was 0.73 eV off on average (36% of their size), mostly too low. That missed our marks, but beat predicting no change between like cases. HSE06's isotropic hyperfine couplings were a median of 22% from 9 measured ones. That missed our marks, but beat predicting no change between like cases."], "members": [{"member": "2 H", "note": "At mid-gap HSE06 has the charge +2 when bare, and +2 with the passivant. In HSE06's charge +4 the passivant has left the vacancy's neighbours, and bonds only to O81 and O93. That charge's energies and levels are those of the open vacancy with the passivant beside it. In HSE06's charge +3 the passivant has left the vacancy's neighbours, and bonds only to O81 and O93. That charge's energies and levels are those of the open vacancy with the passivant beside it.", "HSE06": -0.34, "HISS": -0.43, "r²SCAN": -0.34}, {"member": "F", "note": "At mid-gap HSE06 has the charge +2 when bare, and +1 with the passivant.", "HSE06": -5.28, "HISS": -5.49, "r²SCAN": -5.77}, {"member": "H", "note": "At mid-gap HSE06 has the charge +2 when bare, and +1 with the passivant. In HSE06's charge +3 the passivant has left the vacancy's neighbours, and bonds only to O81. That charge's energies and levels are those of the open vacancy with the passivant beside it. In HSE06's charge +2 the passivant has left the vacancy's neighbours, and bonds only to O81. That charge's energies and levels are those of the open vacancy with the passivant beside it. With the passivant: In r²SCAN charge +3 lies 0.27 eV lower, by its relaxation alone, once the defect has moved to a site nearby, which isn't counted here.", "HSE06": -0.54, "HISS": -0.49, "r²SCAN": -0.82}], "agreement": {"margin": 0.05, "all methods": {"on_each_member's_sign": {"agree": 3, "disagree": 0}, "on_each_pair's_order": {"agree": 3, "disagree": 0}}, "HISS against HSE06": {"on_each_member's_sign": {"agree": 3, "disagree": 0}, "on_each_pair's_order": {"agree": 3, "disagree": 0}, "mean_difference": -0.0833, "mean_absolute_difference_as_percent_of_the_mean_size": 5.7, "mean_absolute_difference_in_changes_between_members_as_percent_of_their_mean_size": 5.3}, "r²SCAN against HSE06": {"on_each_member's_sign": {"agree": 3, "disagree": 0}, "on_each_pair's_order": {"agree": 3, "disagree": 0}, "mean_difference": -0.257, "mean_absolute_difference_as_percent_of_the_mean_size": 12.5, "mean_absolute_difference_in_changes_between_members_as_percent_of_their_mean_size": 9.9}}}, {"quantity": "the level +3/+2 with the passivant, in eV over the valence edge of orthorhombic Hf₀.₅Zr₀.₅O₂", "methods_and_checks": ["Plane-wave PAW DFT, with waves that fade out about a cutoff of 510 eV and end at 561, the one k-point (¼, ¼, ¼) and 0.01 eV of Gaussian smearing. The meta-GGA r²SCAN and the screened hybrid HSE06 each relaxed all the atoms, at a fixed lattice. The learned potential PET-MAD proposed the forms. Each defect is in its lowest held charge, and a group such as OH is whole unless a note says otherwise. A layer's band edges are calculated apart, in the same functional on a k-mesh, and lined up by the potential at its inner atoms. They are the bulk material's, and lack a thin layer's confinement, though a monolayer's are those of the lone sheet. A crystal's have r²SCAN's shift from spin–orbit coupling, which nothing else has, and a glass's lie in the tails of its bands. Against 10 measured activation energies of H₂'s reaction with dangling bonds and of the H's loss, with zero-point terms, HSE06 was 0.35 eV off on average (16% of their size). That missed our marks, but beat predicting no change between like cases. The others' mean misses were: HISS 0.36 eV (17%), r²SCAN 0.39 eV (18%). At the Si and Ge of a channel, its barriers counted from H₂ in the gas were on average 0.33 eV too low (21%), and its energies to free an H atom 0.48 eV too high (18%). Some of the measured barriers count from H₂ dissolved in the oxide, which could move that first error by 0.1 eV (6%) either way. Those are all in Si, SiGe, SiC or SiO₂, and no other material's, passivant's or step's energy was checked. r²SCAN's anharmonic X–H stretches were on average 2.6% from 12 measured ones, some of them on free surfaces. That failed our check, as it did no better between like cases than predicting no change. Against 10 measured levels of dangling bonds at Si and SiC under SiO₂, HSE06 was 0.58 eV off on average (28% of the gap). That failed our check, as it did no better between like cases than predicting no change. On Si its +1/0 levels were on average 0.31 eV too low (28%), and its 0/−1 levels 0.13 eV too high (12%). On SiC those of a C adatom over a second-layer C, which may not be the measured centre, were 2.01 eV too high (62%). Against 46 measured levels of main-group defects in bulk crystals, placed in the middle of such stacks' channels, HSE06 gave a value for 43, and was 0.13 eV off on average (7% of the gap). That missed our marks, but beat predicting no change between like cases. Against 24 measured levels of transition metals placed likewise, HSE06 was 0.18 eV off on average (13% of the gap). That passed our check. Against 9 measured levels in insulators, which are less surely assigned, HSE06 gave a value for 7, and was 0.54 eV off on average (8% of the insulator's calculated gap), mostly too low. That missed our marks, but beat predicting no change between like cases. Against 36 measured valence offsets at insulators, HSE06 was 0.73 eV off on average (36% of their size), mostly too low. That missed our marks, but beat predicting no change between like cases. HSE06's isotropic hyperfine couplings were a median of 22% from 9 measured ones. That missed our marks, but beat predicting no change between like cases."], "members": [{"member": "2 H", "note": "In HSE06 these two charges are never the lowest together. In HSE06's charge +4 the passivant has left the vacancy's neighbours, and bonds only to O81 and O93. That charge's energies and levels are those of the open vacancy with the passivant beside it. In HSE06's charge +3 the passivant has left the vacancy's neighbours, and bonds only to O81 and O93. That charge's energies and levels are those of the open vacancy with the passivant beside it.", "HSE06": 1.4, "HISS": 1.9, "TASK": 0.63, "r²SCAN": 0.63}, {"member": "H", "note": "In HSE06 these two charges are never the lowest together. In HSE06's charge +3 the passivant has left the vacancy's neighbours, and bonds only to O81. That charge's energies and levels are those of the open vacancy with the passivant beside it. In HSE06's charge +2 the passivant has left the vacancy's neighbours, and bonds only to O81. That charge's energies and levels are those of the open vacancy with the passivant beside it. With the passivant: In r²SCAN charge +3 lies 0.27 eV lower, by its relaxation alone, once the defect has moved to a site nearby, which isn't counted here.", "HSE06": 3.6, "HISS": 4.2, "TASK": 3.13, "r²SCAN": 2.78}], "agreement": {"margin": 0.05, "HISS against HSE06": {"on_each_member's_sign": {"agree": 2, "disagree": 0}, "on_each_pair's_order": {"agree": 1, "disagree": 0}, "mean_difference": 0.55, "mean_absolute_difference_as_percent_of_the_mean_size": 22.0, "mean_absolute_difference_in_changes_between_members_as_percent_of_their_mean_size": 4.5}, "TASK against HSE06": {"on_each_member's_sign": {"agree": 2, "disagree": 0}, "on_each_pair's_order": {"agree": 1, "disagree": 0}, "mean_difference": -0.62, "mean_absolute_difference_as_percent_of_the_mean_size": 24.8, "mean_absolute_difference_in_changes_between_members_as_percent_of_their_mean_size": 13.6}, "r²SCAN against HSE06": {"on_each_member's_sign": {"agree": 2, "disagree": 0}, "on_each_pair's_order": {"agree": 1, "disagree": 0}, "mean_difference": -0.795, "mean_absolute_difference_as_percent_of_the_mean_size": 31.8, "mean_absolute_difference_in_changes_between_members_as_percent_of_their_mean_size": 2.3}}}, {"quantity": "the level +2/+1 with the passivant, in eV over the valence edge of orthorhombic Hf₀.₅Zr₀.₅O₂", "methods_and_checks": ["Plane-wave PAW DFT, with waves that fade out about a cutoff of 510 eV and end at 561, the one k-point (¼, ¼, ¼) and 0.01 eV of Gaussian smearing. The meta-GGA r²SCAN and the screened hybrid HSE06 each relaxed all the atoms, at a fixed lattice. The learned potential PET-MAD proposed the forms. Each defect is in its lowest held charge, and a group such as OH is whole unless a note says otherwise. A layer's band edges are calculated apart, in the same functional on a k-mesh, and lined up by the potential at its inner atoms. They are the bulk material's, and lack a thin layer's confinement, though a monolayer's are those of the lone sheet. A crystal's have r²SCAN's shift from spin–orbit coupling, which nothing else has, and a glass's lie in the tails of its bands. Against 10 measured activation energies of H₂'s reaction with dangling bonds and of the H's loss, with zero-point terms, HSE06 was 0.35 eV off on average (16% of their size). That missed our marks, but beat predicting no change between like cases. The others' mean misses were: HISS 0.36 eV (17%), r²SCAN 0.39 eV (18%). At the Si and Ge of a channel, its barriers counted from H₂ in the gas were on average 0.33 eV too low (21%), and its energies to free an H atom 0.48 eV too high (18%). Some of the measured barriers count from H₂ dissolved in the oxide, which could move that first error by 0.1 eV (6%) either way. Those are all in Si, SiGe, SiC or SiO₂, and no other material's, passivant's or step's energy was checked. r²SCAN's anharmonic X–H stretches were on average 2.6% from 12 measured ones, some of them on free surfaces. That failed our check, as it did no better between like cases than predicting no change. Against 10 measured levels of dangling bonds at Si and SiC under SiO₂, HSE06 was 0.58 eV off on average (28% of the gap). That failed our check, as it did no better between like cases than predicting no change. On Si its +1/0 levels were on average 0.31 eV too low (28%), and its 0/−1 levels 0.13 eV too high (12%). On SiC those of a C adatom over a second-layer C, which may not be the measured centre, were 2.01 eV too high (62%). Against 46 measured levels of main-group defects in bulk crystals, placed in the middle of such stacks' channels, HSE06 gave a value for 43, and was 0.13 eV off on average (7% of the gap). That missed our marks, but beat predicting no change between like cases. Against 24 measured levels of transition metals placed likewise, HSE06 was 0.18 eV off on average (13% of the gap). That passed our check. Against 9 measured levels in insulators, which are less surely assigned, HSE06 gave a value for 7, and was 0.54 eV off on average (8% of the insulator's calculated gap), mostly too low. That missed our marks, but beat predicting no change between like cases. Against 36 measured valence offsets at insulators, HSE06 was 0.73 eV off on average (36% of their size), mostly too low. That missed our marks, but beat predicting no change between like cases. HSE06's isotropic hyperfine couplings were a median of 22% from 9 measured ones. That missed our marks, but beat predicting no change between like cases."], "members": [{"member": "2 H", "note": "In HSE06 these two charges are never the lowest together. In HSE06's charge +4 the passivant has left the vacancy's neighbours, and bonds only to O81 and O93. That charge's energies and levels are those of the open vacancy with the passivant beside it. In HSE06's charge +3 the passivant has left the vacancy's neighbours, and bonds only to O81 and O93. That charge's energies and levels are those of the open vacancy with the passivant beside it.", "HSE06": 4.73, "HISS": 5.44, "TASK": 4.24, "r²SCAN": 3.78}, {"member": "H", "note": "In HSE06 these two charges are never the lowest together. In HSE06's charge +3 the passivant has left the vacancy's neighbours, and bonds only to O81. That charge's energies and levels are those of the open vacancy with the passivant beside it. In HSE06's charge +2 the passivant has left the vacancy's neighbours, and bonds only to O81. That charge's energies and levels are those of the open vacancy with the passivant beside it. With the passivant: In r²SCAN charge +3 lies 0.27 eV lower, by its relaxation alone, once the defect has moved to a site nearby, which isn't counted here.", "HSE06": 1.24, "HISS": 1.71, "TASK": 0.42, "r²SCAN": 0.41}], "agreement": {"margin": 0.05, "HISS against HSE06": {"on_each_member's_sign": {"agree": 2, "disagree": 0}, "on_each_pair's_order": {"agree": 1, "disagree": 0}, "mean_difference": 0.59, "mean_absolute_difference_as_percent_of_the_mean_size": 19.8, "mean_absolute_difference_in_changes_between_members_as_percent_of_their_mean_size": 6.9}, "TASK against HSE06": {"on_each_member's_sign": {"agree": 2, "disagree": 0}, "on_each_pair's_order": {"agree": 1, "disagree": 0}, "mean_difference": -0.655, "mean_absolute_difference_as_percent_of_the_mean_size": 21.9, "mean_absolute_difference_in_changes_between_members_as_percent_of_their_mean_size": 9.5}, "r²SCAN against HSE06": {"on_each_member's_sign": {"agree": 2, "disagree": 0}, "on_each_pair's_order": {"agree": 1, "disagree": 0}, "mean_difference": -0.89, "mean_absolute_difference_as_percent_of_the_mean_size": 29.8, "mean_absolute_difference_in_changes_between_members_as_percent_of_their_mean_size": 3.4}}}, {"quantity": "the level +1/0 with the passivant, in eV over the valence edge of orthorhombic Hf₀.₅Zr₀.₅O₂", "methods_and_checks": ["Plane-wave PAW DFT, with waves that fade out about a cutoff of 510 eV and end at 561, the one k-point (¼, ¼, ¼) and 0.01 eV of Gaussian smearing. The meta-GGA r²SCAN and the screened hybrid HSE06 each relaxed all the atoms, at a fixed lattice. The learned potential PET-MAD proposed the forms. Each defect is in its lowest held charge, and a group such as OH is whole unless a note says otherwise. A layer's band edges are calculated apart, in the same functional on a k-mesh, and lined up by the potential at its inner atoms. They are the bulk material's, and lack a thin layer's confinement, though a monolayer's are those of the lone sheet. A crystal's have r²SCAN's shift from spin–orbit coupling, which nothing else has, and a glass's lie in the tails of its bands. Against 10 measured activation energies of H₂'s reaction with dangling bonds and of the H's loss, with zero-point terms, HSE06 was 0.35 eV off on average (16% of their size). That missed our marks, but beat predicting no change between like cases. The others' mean misses were: HISS 0.36 eV (17%), r²SCAN 0.39 eV (18%). At the Si and Ge of a channel, its barriers counted from H₂ in the gas were on average 0.33 eV too low (21%), and its energies to free an H atom 0.48 eV too high (18%). Some of the measured barriers count from H₂ dissolved in the oxide, which could move that first error by 0.1 eV (6%) either way. Those are all in Si, SiGe, SiC or SiO₂, and no other material's, passivant's or step's energy was checked. r²SCAN's anharmonic X–H stretches were on average 2.6% from 12 measured ones, some of them on free surfaces. That failed our check, as it did no better between like cases than predicting no change. Against 10 measured levels of dangling bonds at Si and SiC under SiO₂, HSE06 was 0.58 eV off on average (28% of the gap). That failed our check, as it did no better between like cases than predicting no change. On Si its +1/0 levels were on average 0.31 eV too low (28%), and its 0/−1 levels 0.13 eV too high (12%). On SiC those of a C adatom over a second-layer C, which may not be the measured centre, were 2.01 eV too high (62%). Against 46 measured levels of main-group defects in bulk crystals, placed in the middle of such stacks' channels, HSE06 gave a value for 43, and was 0.13 eV off on average (7% of the gap). That missed our marks, but beat predicting no change between like cases. Against 24 measured levels of transition metals placed likewise, HSE06 was 0.18 eV off on average (13% of the gap). That passed our check. Against 9 measured levels in insulators, which are less surely assigned, HSE06 gave a value for 7, and was 0.54 eV off on average (8% of the insulator's calculated gap), mostly too low. That missed our marks, but beat predicting no change between like cases. Against 36 measured valence offsets at insulators, HSE06 was 0.73 eV off on average (36% of their size), mostly too low. That missed our marks, but beat predicting no change between like cases. HSE06's isotropic hyperfine couplings were a median of 22% from 9 measured ones. That missed our marks, but beat predicting no change between like cases."], "members": [{"member": "2 H", "note": "In HSE06 these two charges are never the lowest together. In HSE06's charge +4 the passivant has left the vacancy's neighbours, and bonds only to O81 and O93. That charge's energies and levels are those of the open vacancy with the passivant beside it. In HSE06's charge +3 the passivant has left the vacancy's neighbours, and bonds only to O81 and O93. That charge's energies and levels are those of the open vacancy with the passivant beside it.", "HSE06": 2.11, "HISS": 2.64, "TASK": 1.49, "r²SCAN": 1.42}, {"member": "F", "HSE06": 5.16, "HISS": 5.93, "TASK": 4.87, "r²SCAN": 4.33}, {"member": "H", "note": "In HSE06 these two charges are never the lowest together. In HSE06's charge +3 the passivant has left the vacancy's neighbours, and bonds only to O81. That charge's energies and levels are those of the open vacancy with the passivant beside it. In HSE06's charge +2 the passivant has left the vacancy's neighbours, and bonds only to O81. That charge's energies and levels are those of the open vacancy with the passivant beside it. With the passivant: In r²SCAN charge +3 lies 0.27 eV lower, by its relaxation alone, once the defect has moved to a site nearby, which isn't counted here.", "HSE06": 4.89, "HISS": 5.63, "TASK": 4.55, "r²SCAN": 4.05}], "agreement": {"margin": 0.05, "HISS against HSE06": {"on_each_member's_sign": {"agree": 3, "disagree": 0}, "on_each_pair's_order": {"agree": 3, "disagree": 0}, "mean_difference": 0.68, "mean_absolute_difference_as_percent_of_the_mean_size": 16.8, "mean_absolute_difference_in_changes_between_members_as_percent_of_their_mean_size": 7.9}, "TASK against HSE06": {"on_each_member's_sign": {"agree": 3, "disagree": 0}, "on_each_pair's_order": {"agree": 3, "disagree": 0}, "mean_difference": -0.417, "mean_absolute_difference_as_percent_of_the_mean_size": 10.3, "mean_absolute_difference_in_changes_between_members_as_percent_of_their_mean_size": 10.8}, "r²SCAN against HSE06": {"on_each_member's_sign": {"agree": 3, "disagree": 0}, "on_each_pair's_order": {"agree": 3, "disagree": 0}, "mean_difference": -0.787, "mean_absolute_difference_as_percent_of_the_mean_size": 19.4, "mean_absolute_difference_in_changes_between_members_as_percent_of_their_mean_size": 4.9}}}, {"quantity": "the level 0/−1 with the passivant, in eV over the valence edge of orthorhombic Hf₀.₅Zr₀.₅O₂", "methods_and_checks": ["Plane-wave PAW DFT, with waves that fade out about a cutoff of 510 eV and end at 561, the one k-point (¼, ¼, ¼) and 0.01 eV of Gaussian smearing. The meta-GGA r²SCAN and the screened hybrid HSE06 each relaxed all the atoms, at a fixed lattice. The learned potential PET-MAD proposed the forms. Each defect is in its lowest held charge, and a group such as OH is whole unless a note says otherwise. A layer's band edges are calculated apart, in the same functional on a k-mesh, and lined up by the potential at its inner atoms. They are the bulk material's, and lack a thin layer's confinement, though a monolayer's are those of the lone sheet. A crystal's have r²SCAN's shift from spin–orbit coupling, which nothing else has, and a glass's lie in the tails of its bands. Against 10 measured activation energies of H₂'s reaction with dangling bonds and of the H's loss, with zero-point terms, HSE06 was 0.35 eV off on average (16% of their size). That missed our marks, but beat predicting no change between like cases. The others' mean misses were: HISS 0.36 eV (17%), r²SCAN 0.39 eV (18%). At the Si and Ge of a channel, its barriers counted from H₂ in the gas were on average 0.33 eV too low (21%), and its energies to free an H atom 0.48 eV too high (18%). Some of the measured barriers count from H₂ dissolved in the oxide, which could move that first error by 0.1 eV (6%) either way. Those are all in Si, SiGe, SiC or SiO₂, and no other material's, passivant's or step's energy was checked. r²SCAN's anharmonic X–H stretches were on average 2.6% from 12 measured ones, some of them on free surfaces. That failed our check, as it did no better between like cases than predicting no change. Against 10 measured levels of dangling bonds at Si and SiC under SiO₂, HSE06 was 0.58 eV off on average (28% of the gap). That failed our check, as it did no better between like cases than predicting no change. On Si its +1/0 levels were on average 0.31 eV too low (28%), and its 0/−1 levels 0.13 eV too high (12%). On SiC those of a C adatom over a second-layer C, which may not be the measured centre, were 2.01 eV too high (62%). Against 46 measured levels of main-group defects in bulk crystals, placed in the middle of such stacks' channels, HSE06 gave a value for 43, and was 0.13 eV off on average (7% of the gap). That missed our marks, but beat predicting no change between like cases. Against 24 measured levels of transition metals placed likewise, HSE06 was 0.18 eV off on average (13% of the gap). That passed our check. Against 9 measured levels in insulators, which are less surely assigned, HSE06 gave a value for 7, and was 0.54 eV off on average (8% of the insulator's calculated gap), mostly too low. That missed our marks, but beat predicting no change between like cases. Against 36 measured valence offsets at insulators, HSE06 was 0.73 eV off on average (36% of their size), mostly too low. That missed our marks, but beat predicting no change between like cases. HSE06's isotropic hyperfine couplings were a median of 22% from 9 measured ones. That missed our marks, but beat predicting no change between like cases."], "members": [{"member": "2 H", "note": "In HSE06's charge +4 the passivant has left the vacancy's neighbours, and bonds only to O81 and O93. That charge's energies and levels are those of the open vacancy with the passivant beside it. In HSE06's charge +3 the passivant has left the vacancy's neighbours, and bonds only to O81 and O93. That charge's energies and levels are those of the open vacancy with the passivant beside it.", "HSE06": 4.91, "HISS": 5.64, "TASK": 4.48, "r²SCAN": 4.07}, {"member": "H", "note": "In HSE06 these two charges are never the lowest together. In HSE06's charge +3 the passivant has left the vacancy's neighbours, and bonds only to O81. That charge's energies and levels are those of the open vacancy with the passivant beside it. In HSE06's charge +2 the passivant has left the vacancy's neighbours, and bonds only to O81. That charge's energies and levels are those of the open vacancy with the passivant beside it. With the passivant: In r²SCAN charge +3 lies 0.27 eV lower, by its relaxation alone, once the defect has moved to a site nearby, which isn't counted here.", "HSE06": 4.84, "HISS": 5.59, "TASK": 4.41, "r²SCAN": 4.05}], "agreement": {"margin": 0.05, "HISS against HSE06": {"on_each_member's_sign": {"agree": 2, "disagree": 0}, "on_each_pair's_order": {"agree": 0, "disagree": 0, "too_close_to_tell": 1}, "mean_difference": 0.74, "mean_absolute_difference_as_percent_of_the_mean_size": 15.2, "mean_absolute_difference_in_changes_between_members_as_percent_of_their_mean_size": 28.6}, "TASK against HSE06": {"on_each_member's_sign": {"agree": 2, "disagree": 0}, "on_each_pair's_order": {"agree": 1, "disagree": 0}, "mean_difference": -0.43, "mean_absolute_difference_as_percent_of_the_mean_size": 8.8, "mean_absolute_difference_in_changes_between_members_as_percent_of_their_mean_size": 0.0}, "r²SCAN against HSE06": {"on_each_member's_sign": {"agree": 2, "disagree": 0}, "on_each_pair's_order": {"agree": 0, "disagree": 0, "too_close_to_tell": 1}, "mean_difference": -0.815, "mean_absolute_difference_as_percent_of_the_mean_size": 16.7, "mean_absolute_difference_in_changes_between_members_as_percent_of_their_mean_size": 71.4}}}]}